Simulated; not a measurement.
{"formula": "LiBH4·H2O", "space_group": "P2_1/c", "property": "surface energy and band edges", "of": {"face": "(0 1 0)", "termination": "2 H, with O at 0.92 Å beneath it as cut"}, "method": {"name": "r²SCAN+rVV10 on a slab, with HSE06 for the band edges that are marked so", "program": "dft", "known_error": "In our tests on ten faces, ionisation energies were on average 0.4 eV off in HSE06 and 0.8 in r²SCAN, and up to 1.1 and 1.7 too low (MgO), and seven faces' affinities 0.3 and 0.4 eV off on average, and up to 0.9 and 1.2; the surface energy is untested."}, "notes": ["The band edges are the crystal's own, and leave out the face's states in the gap.", "Layers, chains or molecules can stay where the learned potential left them, with forces under the limit, so the outer atoms' moves are unsure.", "The cut isn't flat, but goes round some atoms.", "The cut breaks 7.6 Li–H (1.98 to 2.07 Å) bonds per nm², for the two new faces together.", "The slab is bare and stoichiometric. A learned potential (PET-OMat) chose its cut and starting positions, from which r²SCAN+rVV10 relaxed it, with its middle held. A reconstruction may have been missed.", "The remaining notes are on the crystal's structure and ground state.", "The gap in r²SCAN+rVV10 is typically 20 to 30% too narrow, by our tests."], "caution": "Some of these results are doubtful; see the notes after them.", "values": {"surface_energy_J_per_m2": 0.24, "ionisation_energy_eV": 7.58, "electron_affinity_eV": 0.59, "ionisation_energy_hse06_eV": 8.17, "electron_affinity_hse06_eV": 0.21, "filled_surface_states_above_valence_top_eV": 0.13, "tensile_surface_stress_averaged_over_directions_N_per_m": 0.1, "outer_atoms_move_out_from_slab_middle_A": {"H": {"least": -0.6, "greatest": -0.1}}}, "structure": {"cell": {"a": 5.96, "b": 6.056, "c": 9.744, "beta": 115.17}, "sites": [["Li", "4e", 0.0025, 0.0701, 0.3623], ["H", "4e", 0.0072, 0.0991, 0.8111], ["H", "4e", 0.2062, 0.2043, 0.1053], ["H", "4e", 0.2689, 0.5805, 0.6267], ["H", "4e", 0.2954, 0.7137, 0.2926], ["H", "4e", 0.3152, 0.0365, 0.3298], ["H", "4e", 0.3774, 0.0979, 0.6239], ["B", "4e", 0.2185, 0.6071, 0.7345], ["O", "4e", 0.2028, 0.139, 0.5804]], "relaxed_in": "r²SCAN+rVV10", "starting_structure": "a calculated one from the Materials Cloud three-dimensional crystals database, as copied in the data set Massive Atomic Diversity", "slab": {"atoms": 108, "thickness_A": 18.2, "surface_cell": {"a": 5.96, "b": 9.0, "gamma": 101.6}}}, "ground_state": {"method": "r²SCAN+rVV10", "program": "dft", "energy_above_hull_meV_per_atom": 86, "magnetic_order": "none"}, "notes_on_the_results": {"notes": ["Relaxing moves H atoms by up to 1.8 Å, so the values are of a face that has rearranged, and may no longer end as it was cut.", "Hydrogen atoms well under the face turn as it relaxes, so a thicker slab may have a lower surface energy, and a thinner slab gives 0.24 J/m².", "The gap is wider than any in our tests, so the band edges may be off by more than in those."]}, "run_times": {"this_property": ["The learned potential PET-OMat, first guess at the structure, which DFT may not use (36 atoms): 16 s on 4 vCPUs (AMD EPYC).", "The learned potential PET-OMat, screening and relaxations of candidate slabs, 4 runs: from 3.3 min (at most 128 atoms, 1 face) to 15 min (at most 128 atoms, 11 faces) on 16 vCPUs, summing to 29 min.", "r²SCAN+rVV10 relaxation in a fixed cell, 6 runs (cell with vacuum): from 17 s (72 atoms, 9 k-points, 7 steps) to 47 s (108 atoms, 6 k-points, 8 steps) on 16 vCPUs (AMD EPYC), summing to 2.8 min.", "r²SCAN+rVV10 single point, 12 runs: from 6 s (36 atoms, 60 k-points) to 23 s (108 atoms, 12 k-points, cell with vacuum) on 16 vCPUs (AMD EPYC), summing to 2.8 min.", "r²SCAN+rVV10 single point with band energies, 3 runs (cell with vacuum): from 39 s (144 atoms, 12 k-points, bands at 14 k-points) to 43 s (108 atoms, 12 k-points, bands at 22 k-points) on 16 vCPUs (AMD EPYC), summing to 2.0 min.", "r²SCAN+rVV10 single point with band energies, 2 runs (36 atoms, bands at 1 k-point): 11 s (18 k-points) and 12 s (24 k-points) on 4 vCPUs (AMD EPYC).", "HSE06 single point with band energies (36 atoms, 18 k-points, bands at 1 k-point): 12 s on 16 vCPUs (AMD EPYC).", "HSE06 single point, 3 runs (cell with vacuum): from 30 s to 76 s (both of those: 72 atoms, 6 k-points) on 16 vCPUs, summing to 2.5 min.", "Together these used 11 vCPU-hours.", "These runs were for 3 cuts of its faces together."]}}